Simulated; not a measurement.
{"formula": "Mn2Fe3Al3", "space_group": "Immm", "property": "shifts of the vibrations at Γ with pressure", "method": {"name": "harmonic modes at Γ, from force constants by displacements in r²SCAN, in cells with 2% less and more volume, with the shape and atoms relaxed, in the same magnetic order", "program": "The DFT code, with our own scripts for the modes and their slopes", "known_error": "In our only test on a metal, Sb, the slope was nearly twice the measured one, while in 14 insulators without moments, half of 62 measured slopes, all under 10 cm⁻¹ per GPa, were met within 0.4."}, "notes": ["A Grüneisen parameter is −d ln ν/d ln V, and a slope is that times the frequency over the bulk modulus, both at zero pressure and 0 K.", "In our tests, two codes' Grüneisen parameters differed by up to 0.15 for lines above 170 cm⁻¹, and mostly by up to 0.4 for those from 90 to 150, and none under 90 was compared. For a line near 90 cm⁻¹ that pressure softens fast, they were −5.9 and −4.4.", "In our tests on 20 non-magnetic metals in r²SCAN, 1.5 times the k-points along each axis changed the highest line's Grüneisen parameter by 3% or less in 18, and by 10 and 14% in the other two.", "The magnetic order lowers the symmetry, and so splits some lines. Their means are given.", "The k-points can move a metal's low modes far: in our tests a denser mesh raised one by half in one metal, and made a large imaginary one real in another.", "The remaining notes are on the crystal's structure and ground state.", "r²SCAN puts the magnetic metals Cr, Fe and Co too low in energy beside many of their compounds, so one that has been made can seem unstable, most of all where that element is among its competing phases.", "r²SCAN can give a metal moments that are too large, or that the real one lacks, and can choose the wrong order."], "caution": "Some of these results are doubtful; see the notes after them.", "values": {"highest_mode_slope_cm-1_per_GPa": 4.6, "highest_mode_gruneisen_parameter": 1.38, "least_gruneisen_parameter_of_modes_from_50_cm-1": 1.1, "modes": [{"frequency_cm-1": 150, "symmetry": "B3u", "allowed_in": "infrared", "gruneisen_parameter": 1.1, "slope_cm-1_per_GPa": 1.4, "kinetic_energy_and_motion": "Mn 53%, Fe 35%"}, {"frequency_cm-1": 163, "symmetry": "B2g", "allowed_in": "Raman", "gruneisen_parameter": 1.3, "slope_cm-1_per_GPa": 1.8, "kinetic_energy_and_motion": "Fe 72%, Al 23%"}, {"frequency_cm-1": 183, "symmetry": "B1u", "allowed_in": "infrared", "gruneisen_parameter": 1.58, "slope_cm-1_per_GPa": 2.5, "kinetic_energy_and_motion": "Fe 62%, Mn 33%"}, {"frequency_cm-1": 185, "symmetry": "B2u", "allowed_in": "infrared", "gruneisen_parameter": 1.3, "slope_cm-1_per_GPa": 2.0, "kinetic_energy_and_motion": "Mn 59%, Fe 36%"}, {"frequency_cm-1": 188, "symmetry": "Ag", "allowed_in": "Raman", "gruneisen_parameter": 1.5, "slope_cm-1_per_GPa": 2.4, "kinetic_energy_and_motion": "Fe 69%, Mn 30%"}, {"frequency_cm-1": 201, "symmetry": "B3g", "allowed_in": "Raman", "gruneisen_parameter": 1.15, "slope_cm-1_per_GPa": 2.0, "kinetic_energy_and_motion": "Fe 84%, Al 15%"}, {"frequency_cm-1": 214, "symmetry": "B3u", "allowed_in": "infrared", "gruneisen_parameter": 1.38, "slope_cm-1_per_GPa": 2.5, "kinetic_energy_and_motion": "Fe 88%"}, {"frequency_cm-1": 233, "symmetry": "B1u", "allowed_in": "infrared", "gruneisen_parameter": 1.61, "slope_cm-1_per_GPa": 3.2, "kinetic_energy_and_motion": "Fe 88%"}, {"frequency_cm-1": 234, "symmetry": "Ag", "allowed_in": "Raman", "gruneisen_parameter": 1.57, "slope_cm-1_per_GPa": 3.1, "kinetic_energy_and_motion": "Mn 69%, Fe 28%"}, {"frequency_cm-1": 236, "symmetry": "B3g", "allowed_in": "Raman", "gruneisen_parameter": 1.14, "slope_cm-1_per_GPa": 2.3, "kinetic_energy_and_motion": "Mn 83%"}, {"frequency_cm-1": 239, "symmetry": "B2g", "allowed_in": "Raman", "gruneisen_parameter": 1.4, "slope_cm-1_per_GPa": 2.9, "kinetic_energy_and_motion": "Mn 72%, Fe 18%"}, {"frequency_cm-1": 245, "symmetry": "B2u", "allowed_in": "infrared", "gruneisen_parameter": 1.47, "slope_cm-1_per_GPa": 3.1, "kinetic_energy_and_motion": "Fe 91%"}, {"frequency_cm-1": 268, "symmetry": "B2u", "allowed_in": "infrared", "gruneisen_parameter": 1.67, "slope_cm-1_per_GPa": 3.8, "kinetic_energy_and_motion": "Al 73%, Fe 23%"}, {"frequency_cm-1": 276, "symmetry": "B1u", "allowed_in": "infrared", "gruneisen_parameter": 1.32, "slope_cm-1_per_GPa": 3.1, "kinetic_energy_and_motion": "Al 72%, Mn 25%"}, {"frequency_cm-1": 298, "symmetry": "B3u", "allowed_in": "infrared", "gruneisen_parameter": 1.42, "slope_cm-1_per_GPa": 3.6, "kinetic_energy_and_motion": "Al 91%"}, {"frequency_cm-1": 311, "symmetry": "Ag", "allowed_in": "Raman", "gruneisen_parameter": 1.24, "slope_cm-1_per_GPa": 3.3, "kinetic_energy_and_motion": "Al 96%"}, {"frequency_cm-1": 319, "symmetry": "B2g", "allowed_in": "Raman", "gruneisen_parameter": 1.64, "slope_cm-1_per_GPa": 4.5, "kinetic_energy_and_motion": "Al 67%, Mn 22%"}, {"frequency_cm-1": 328, "symmetry": "B3g", "allowed_in": "Raman", "gruneisen_parameter": 1.64, "slope_cm-1_per_GPa": 4.6, "kinetic_energy_and_motion": "Al 72%, Mn 16%"}, {"frequency_cm-1": 330, "symmetry": "B3u", "allowed_in": "infrared", "gruneisen_parameter": 1.64, "slope_cm-1_per_GPa": 4.6, "kinetic_energy_and_motion": "Al 74%, Fe 25%"}, {"frequency_cm-1": 369, "symmetry": "B2u", "allowed_in": "infrared", "gruneisen_parameter": 1.45, "slope_cm-1_per_GPa": 4.5, "kinetic_energy_and_motion": "Al 96%"}, {"frequency_cm-1": 391, "symmetry": "B1u", "allowed_in": "infrared", "gruneisen_parameter": 1.38, "slope_cm-1_per_GPa": 4.6, "kinetic_energy_and_motion": "Al 94%"}], "bulk_modulus_GPa": 117, "percent_change_of_axes_for_1_percent_of_volume": {"a": 0.35, "b": 0.36, "c": 0.28}}, "structure": {"cell": {"a": 3.842, "b": 3.604, "c": 15.184}, "sites": [["Mn", "4i", 0, 0, 0.246], ["Fe", "2a", 0, 0, 0], ["Fe", "4j", 0.5, 0, 0.3819], ["Al", "2c", 0.5, 0.5, 0], ["Al", "4j", 0.5, 0, 0.1281]], "relaxed_in": "r²SCAN", "starting_structure": "a calculated one from the Alexandria database"}, "ground_state": {"method": "r²SCAN", "program": "dft", "energy_above_hull_meV_per_atom": 63, "magnetic_order": "antiferromagnetic"}, "notes_on_the_results": {"notes": ["If it's really a metal, free electrons largely hide the infrared lines.", "A separate calculation of its harmonic spectrum, by frozen waves, found no imaginary mode at its own wavevectors.", "The remaining notes are on the crystal's structure and ground state.", "The crystal's relaxation moved far from the starting structure.", "In its magnetic order, a distortion strains the crystal by up to 0.4% and shifts atoms by up to 0.04 Å, which is averaged out in the structure that is given."]}, "run_times": {"this_property": ["r²SCAN relaxation in a fixed cell, 9 runs (16 atoms, 540 k-points, spin-polarised): from 55 s (2 steps) to 1.7 min (4 steps) on 16 vCPUs (AMD EPYC), summing to 12 min.", "r²SCAN finite-difference Γ-point phonons with their ground state, 3 runs (16 atoms, 540 k-points, spin-polarised): 74 min to 2.3 h each on 16 vCPUs (Intel Xeon), summing to 5.0 h.", "Together these used 83 vCPU-hours."]}}